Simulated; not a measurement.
{"material": "amorphous In₆₇Ga₃₃ oxide", "nominal_atomic_percent": {"Ga": 13.2, "In": 26.8, "O": 60.0}, "how_its_cells_were_made": "The learned potential PET-MAD-S 1.6 cooled 6 melts of about 100 atoms (starting temperature 3300 to 3800 K) at 72 to 250 K/ps, with its pressure corrected to DFT's, to 45% of their starting temperature, and then to 300 K in a few ps. VASP, in r²SCAN+rVV10 without spin, then relaxed each glass's atoms and volume at 0 K. Springs kept the hot anions from pairing. So fast a quench leaves more disorder than a real glass has, and the composition may really crystallise or unmix.", "cells": 6, "density": {"method": "The volume that VASP's r²SCAN+rVV10 gave after the learned potential's quench.", "known_error": "It was 4% from the measured density (root mean square) in 45 oxide glasses and dense films.", "g_per_cm3": 6.36}, "thermal_conductivity": {"method": "Calculated by the harmonic theory of Allen and Feldman, in r²SCAN+rVV10 without spin, by our plane-wave PAW DFT code. That relaxed each cell's atoms again at its volume, to 0.003 eV/Å, and found its force constants by perturbation theory, at 500 eV and Γ. They were interpolated to 4×4×4 wavevectors, with the long-ranged forces of the Born charges. A mode's diffusivity sums its couplings to the others by the heat flux, and we gave that sum's delta function a Gaussian's standard deviation of 0.99 to 1 meV, which is four spacings of the lower half of the modes. The modes have Bose–Einstein statistics, and the structure is frozen at every temperature. Anharmonicity, the long free paths of sound waves, any electrons' heat and a film's interfaces are left out.", "known_error": "It usually reads low, and it failed its check on films. For about 55 bulk oxide glasses at room temperature, it gave a median 0.8 of the measured value, and 0.65 to 1.1 for eight in ten. About a quarter of those were measured as diffusivities, which we multiplied by our own heat capacities. For 19 oxide and nitride films the median was 0.8 too, but that range was 0.5 to 1.6, and it predicted the changes between one laboratory's films no better than assuming none. In–Zn and In–Ga–Zn oxides read 0.45 to 0.75, and no oxide of Hf or Zr could be checked. Other temperatures are nearly unchecked, and the cold values can be much lower still, as Si₃N₄'s was at 100 K.", "numerical_tests": "In tests on three to fourteen oxide cells each, other k-points, a higher cutoff or HSE06 moved the value at 300 K by under 2%. Twice the atoms moved Al₂O₃'s by 2%, and SiO₂'s by −1 ± 8%. VASP's force constants, with our own sum, agreed within 3% in two cells.", "at_300_k_w_per_m_k": 0.757, "its_standard_error_over_the_cells": 0.005, "by_cell_at_300_k_w_per_m_k": {"1": 0.745, "2": 0.751, "3": 0.747, "4": 0.776, "5": 0.772, "6": 0.754}, "thermal_diffusivity_at_300_k_mm2_per_s": 0.304, "by_temperature_w_per_m_k": {"100 K": 0.433, "150 K": 0.565, "200 K": 0.654, "250 K": 0.715, "300 K": 0.757, "400 K": 0.808, "500 K": 0.836, "600 K": 0.852}}, "minimum_thermal_conductivity": {"method": "Cahill and Pohl's formula, for comparison, with the speeds of sound from Voigt's averages of VASP's r²SCAN+rVV10 elastic constants. For those a learned potential proposed how the ions follow a strain.", "known_error": "For about 75 oxides and nitrides, the value at 300 K was a median 1.0 times the measured one, and 0.7 to 1.6 for eight in ten. Such cells' Young's moduli average about a fifth under the measured ones, so the speeds are probably a tenth low.", "longitudinal_and_transverse_speeds_km_per_s": [4.79, 2.45], "at_300_k_w_per_m_k": 0.89, "at_high_temperature_w_per_m_k": 0.98}, "thermodynamics": {"method": "Our harmonic sums over the same r²SCAN+rVV10 modes of our DFT code, at constant volume.", "known_error": "They weren't checked against measurements. They leave out anharmonicity, expansion, the glass transition and the configurational entropy.", "heat_capacity_j_per_g_k": {"100 K": 0.176, "150 K": 0.255, "200 K": 0.315, "250 K": 0.36, "300 K": 0.392, "400 K": 0.432, "500 K": 0.455, "600 K": 0.468}, "vibrational_entropy_at_300_k_j_per_k_and_mole_of_atoms": 21.7, "zero_point_energy_mev_per_atom": 63.3}, "vibrations": {"method": "Our sums over the same harmonic r²SCAN+rVV10 modes and Allen–Feldman diffusivities of our DFT code, with the cells pooled. A participation ratio is 1 where all atoms share a mode's energy equally.", "known_error": "They weren't checked against measurements. In four cells of various glasses, VASP's wavenumbers agreed within about 5 cm⁻¹ (root mean square). So small a cell describes the lowest band poorly, and overstates a localised mode's participation ratio.", "columns": ["per cent of the modes", "their mean diffusivity in mm²/s", "per cent of the conductivity at 300 K", "their mean participation ratio at Γ", "per cent of the infrared intensity at Γ, by the Born charges of every cell"], "by_wavenumber_per_cm": {"0 to 50": [2.1, 0.75, 6.6, 0.21, 0.3], "50 to 100": [9.3, 0.467, 18.1, 0.28, 1.6], "100 to 150": [11.6, 0.407, 19.4, 0.33, 2.6], "150 to 200": [10.1, 0.362, 14.5, 0.38, 4.5], "200 to 250": [8.5, 0.264, 8.6, 0.38, 5.8], "250 to 300": [7.6, 0.205, 5.7, 0.36, 6.7], "300 to 350": [6.9, 0.213, 5.1, 0.3, 10.1], "350 to 400": [6.0, 0.223, 4.3, 0.26, 12.0], "400 to 450": [5.8, 0.233, 4.1, 0.25, 14.3], "450 to 500": [6.3, 0.232, 4.1, 0.24, 13.0], "500 to 550": [6.2, 0.222, 3.5, 0.23, 9.4], "550 to 600": [5.7, 0.207, 2.8, 0.21, 7.1], "600 to 650": [5.0, 0.166, 1.8, 0.18, 4.5], "650 to 700": [4.6, 0.133, 1.1, 0.14, 4.4], "700 to 750": [3.1, 0.07, 0.4, 0.07, 2.5], "750 to 800": [1.3, 0.037, 0.1, 0.04, 1.1], "800 to 850": [0.1, 0.013, 0.0, 0.01, 0.2]}}, "dielectric_response": {"method": "Perturbation theory in r²SCAN+rVV10 by our DFT code, on a shifted 2×2×2 mesh, with the ions' part from the harmonic modes at Γ. One soft mode can dominate that part in a cell, so these are medians over every cell.", "known_error": "These weren't themselves checked against measurements. In 356 oxide cells both constants were a median 2% above those of a method in VASP, whose static constant erred by about 25% against measured oxides. That one was 1.6 to 1.8 times too high for five of nine films with much La or Zr, and only 0.4 to 0.6 of the four highest measured constants, those of Nb₂O₅, SrTa₂O₆, LaLuO₃ and a bismuth borate.", "electronic_dielectric_constant": 4.25, "static_dielectric_constant": 15.5, "mean_born_charges_e": {"Ga": 2.95, "In": 3.24, "O": -2.1}}, "notes_on_the_results": {"remarks": ["1 of the 6 melts showed Bragg peaks at first, and ended amorphous only when cooled again, faster."]}, "run_times": ["r²SCAN+rVV10 relaxation, perturbation theory with a field and Allen–Feldman sums in our DFT code, 6 runs (100 atoms): 655 to 757 s each on 16 vCPUs (AMD EPYC)."]}